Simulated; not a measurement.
{"series": "added X (3.5 per nm², or 1/4 for each (1×1) cell of the unreconstructed face), on bare Rh(100)", "what_changes": "the halogen X", "about": "These values are gathered from the members' own records, and the series may have further members that aren't given here. A pair of members is compared in the methods that have both. The methods disagree on it if two put it in opposite orders, each by more than any stated margin, and it's otherwise too close to tell if one is within that margin. Signs are counted likewise. A percentage is null where the mean size is within the margin. Agreement between methods doesn't show that they're right.", "quantities": [{"quantity": "the mean energy of 1/2 X₂(g) → X(surface), in eV", "methods_and_checks": ["r²SCAN+rVV10, on the lowest structures that a search on learned potentials and DFT's relaxations found. A mean or a change counts from the starting surface. RPBE and rev-vdW-DF2 are single points on the r²SCAN+rVV10 structures and lattice, and of those only rev-vdW-DF2 has dispersion. The cell keeps the untreated lattice, so a modified layer can be strained. Energies have no zero-point, thermal or spin–orbit terms, and none is a barrier. Against measurements, r²SCAN+rVV10 overbound atoms on metals by a mean 12% of their bonds (28% for halogens), where RPBE erred by 5%, and its shifts of levels were off by 38%. Both missed our marks."], "members": [{"member": "F", "note": "The added atoms lie on the surface, and break none of its back bonds. Its own record lists a doubt.", "r²SCAN+rVV10": -3.14, "RPBE": -2.46, "rev-vdW-DF2": -2.84}, {"member": "Cl", "note": "The added atoms lie on the surface, and break none of its back bonds. Its own record lists a doubt.", "r²SCAN+rVV10": -2.72, "RPBE": -1.8, "rev-vdW-DF2": -2.37}, {"member": "Br", "note": "The added atoms lie on the surface, and break none of its back bonds. Its own record lists a doubt.", "r²SCAN+rVV10": -2.77, "RPBE": -1.82, "rev-vdW-DF2": -2.42}, {"member": "I", "note": "The added atoms lie on the surface, and break none of its back bonds. Its own record lists a doubt.", "r²SCAN+rVV10": -3.0, "RPBE": -1.96, "rev-vdW-DF2": -2.65}], "agreement": {"margin": 0.03, "all methods": {"on_each_member's_sign": {"agree": 4, "disagree": 0}, "on_each_pair's_order": {"agree": 5, "disagree": 0, "too_close_to_tell": 1}}, "RPBE against r²SCAN+rVV10": {"on_each_member's_sign": {"agree": 4, "disagree": 0}, "on_each_pair's_order": {"agree": 5, "disagree": 0, "too_close_to_tell": 1}, "mean_difference": 0.898, "mean_absolute_difference_as_percent_of_the_mean_size": 30.9, "mean_absolute_difference_in_changes_between_members_as_percent_of_their_mean_size": 74.5}, "rev-vdW-DF2 against r²SCAN+rVV10": {"on_each_member's_sign": {"agree": 4, "disagree": 0}, "on_each_pair's_order": {"agree": 6, "disagree": 0}, "mean_difference": 0.338, "mean_absolute_difference_as_percent_of_the_mean_size": 11.6, "mean_absolute_difference_in_changes_between_members_as_percent_of_their_mean_size": 10.1}}}, {"quantity": "the change of the work function, in eV", "methods_and_checks": ["r²SCAN+rVV10, on the lowest structures that a search on learned potentials and DFT's relaxations found. A mean or a change counts from the starting surface. RPBE and rev-vdW-DF2 are single points on the r²SCAN+rVV10 structures and lattice, and of those only rev-vdW-DF2 has dispersion. The cell keeps the untreated lattice, so a modified layer can be strained. Energies have no zero-point, thermal or spin–orbit terms, and none is a barrier. Against measurements, r²SCAN+rVV10 overbound atoms on metals by a mean 12% of their bonds (28% for halogens), where RPBE erred by 5%, and its shifts of levels were off by 38%. Both missed our marks."], "members": [{"member": "F", "note": "Its own record lists a doubt.", "r²SCAN+rVV10": 0.7, "RPBE": 0.64, "rev-vdW-DF2": 0.62}, {"member": "Cl", "note": "Its own record lists a doubt.", "r²SCAN+rVV10": -0.22, "RPBE": -0.21, "rev-vdW-DF2": -0.3}, {"member": "Br", "note": "Its own record lists a doubt.", "r²SCAN+rVV10": -0.52, "RPBE": -0.51, "rev-vdW-DF2": -0.62}, {"member": "I", "note": "Its own record lists a doubt.", "r²SCAN+rVV10": -0.92, "RPBE": -0.89, "rev-vdW-DF2": -1.03}], "agreement": {"margin": 0.03, "all methods": {"on_each_member's_sign": {"agree": 4, "disagree": 0}, "on_each_pair's_order": {"agree": 6, "disagree": 0}}, "RPBE against r²SCAN+rVV10": {"on_each_member's_sign": {"agree": 4, "disagree": 0}, "on_each_pair's_order": {"agree": 6, "disagree": 0}, "mean_difference": -0.0025, "mean_absolute_difference_as_percent_of_the_mean_size": 4.7, "mean_absolute_difference_in_changes_between_members_as_percent_of_their_mean_size": 5.2}, "rev-vdW-DF2 against r²SCAN+rVV10": {"on_each_member's_sign": {"agree": 4, "disagree": 0}, "on_each_pair's_order": {"agree": 6, "disagree": 0}, "mean_difference": -0.0925, "mean_absolute_difference_as_percent_of_the_mean_size": 15.7, "mean_absolute_difference_in_changes_between_members_as_percent_of_their_mean_size": 2.1}}}, {"quantity": "the energy to take off Rh(g), in eV", "methods_and_checks": ["r²SCAN+rVV10. Each value is one local removal from the lowest structure that a search found, with ligands from within 5 Å. What stays behind was only relaxed, so a value is an upper bound, and can jump by several eV between members with the atom that was within reach and how well its hole heals. All the methods share those structures, so their agreement doesn't make such a jump a trend in etching. None has been checked against a measurement. RPBE and rev-vdW-DF2 are single points on the r²SCAN+rVV10 structures and lattice, and of those only rev-vdW-DF2 has dispersion. The cell keeps the untreated lattice, so a modified layer can be strained. Energies have no zero-point, thermal or spin–orbit terms, and none is a barrier."], "members": [{"member": "F", "note": "Bonds cut: 8 Rh–Rh and 1 Rh–F. Its own record lists a doubt.", "r²SCAN+rVV10": 6.62, "RPBE": 5.43, "rev-vdW-DF2": 6.84}, {"member": "Cl", "note": "Bonds cut: 8 Rh–Rh and 1 Rh–Cl. Its own record lists a doubt.", "r²SCAN+rVV10": 6.23, "RPBE": 5.16, "rev-vdW-DF2": 6.52}, {"member": "Br", "note": "Bonds cut: 8 Rh–Rh and 1 Rh–Br. Its own record lists a doubt.", "r²SCAN+rVV10": 6.3, "RPBE": 5.25, "rev-vdW-DF2": 6.6}, {"member": "I", "note": "Bonds cut: 8 Rh–Rh and 1 Rh–I. Its own record lists a doubt.", "r²SCAN+rVV10": 6.46, "RPBE": 5.37, "rev-vdW-DF2": 6.74}], "agreement": {"margin": 0.03, "all methods": {"on_each_member's_sign": {"agree": 4, "disagree": 0}, "on_each_pair's_order": {"agree": 6, "disagree": 0}}, "RPBE against r²SCAN+rVV10": {"on_each_member's_sign": {"agree": 4, "disagree": 0}, "on_each_pair's_order": {"agree": 6, "disagree": 0}, "mean_difference": -1.1, "mean_absolute_difference_as_percent_of_the_mean_size": 17.2, "mean_absolute_difference_in_changes_between_members_as_percent_of_their_mean_size": 33.1}, "rev-vdW-DF2 against r²SCAN+rVV10": {"on_each_member's_sign": {"agree": 4, "disagree": 0}, "on_each_pair's_order": {"agree": 6, "disagree": 0}, "mean_difference": 0.272, "mean_absolute_difference_as_percent_of_the_mean_size": 4.3, "mean_absolute_difference_in_changes_between_members_as_percent_of_their_mean_size": 18.8}}}, {"quantity": "the energy to take off RhX₃(g), in eV", "methods_and_checks": ["r²SCAN+rVV10. Each value is one local removal from the lowest structure that a search found, with ligands from within 5 Å. What stays behind was only relaxed, so a value is an upper bound, and can jump by several eV between members with the atom that was within reach and how well its hole heals. All the methods share those structures, so their agreement doesn't make such a jump a trend in etching. None has been checked against a measurement. RPBE and rev-vdW-DF2 are single points on the r²SCAN+rVV10 structures and lattice, and of those only rev-vdW-DF2 has dispersion. The cell keeps the untreated lattice, so a modified layer can be strained. Energies have no zero-point, thermal or spin–orbit terms, and none is a barrier."], "members": [{"member": "F", "note": "Bonds cut: 8 Rh–Rh and 5 Rh–F. It had 1 of its 3 ligands, and took 2 from other atoms. With the rest in its lowest known form it would be 6.28 eV in r²SCAN+rVV10, by a run with a doubt. Its own record lists a doubt.", "r²SCAN+rVV10": 6.43, "RPBE": 4.03, "rev-vdW-DF2": 5.91}, {"member": "Cl", "note": "Bonds cut: 8 Rh–Rh and 11 Rh–Cl. It had 1 of its 3 ligands, and took 2 from other atoms. With the rest in its lowest known form it would be 8.36 eV in r²SCAN+rVV10, by a run with a doubt. Its own record lists a doubt.", "r²SCAN+rVV10": 8.54, "RPBE": 5.42, "rev-vdW-DF2": 7.83}, {"member": "Br", "note": "Bonds cut: 8 Rh–Rh and 11 Rh–Br. It had 1 of its 3 ligands, and took 2 from other atoms. With the rest in its lowest known form it would be 9.15 eV in r²SCAN+rVV10, by a run with a doubt. Its own record lists a doubt.", "r²SCAN+rVV10": 9.26, "RPBE": 6.02, "rev-vdW-DF2": 8.51}, {"member": "I", "note": "Bonds cut: 8 Rh–Rh and 11 Rh–I. It had 1 of its 3 ligands, and took 2 from other atoms. Its own record lists a doubt.", "r²SCAN+rVV10": 10.63, "RPBE": 6.96, "rev-vdW-DF2": 9.65}], "agreement": {"margin": 0.03, "all methods": {"on_each_member's_sign": {"agree": 4, "disagree": 0}, "on_each_pair's_order": {"agree": 6, "disagree": 0}}, "RPBE against r²SCAN+rVV10": {"on_each_member's_sign": {"agree": 4, "disagree": 0}, "on_each_pair's_order": {"agree": 6, "disagree": 0}, "mean_difference": -3.11, "mean_absolute_difference_as_percent_of_the_mean_size": 35.7, "mean_absolute_difference_in_changes_between_members_as_percent_of_their_mean_size": 29.5}, "rev-vdW-DF2 against r²SCAN+rVV10": {"on_each_member's_sign": {"agree": 4, "disagree": 0}, "on_each_pair's_order": {"agree": 6, "disagree": 0}, "mean_difference": -0.74, "mean_absolute_difference_as_percent_of_the_mean_size": 8.5, "mean_absolute_difference_in_changes_between_members_as_percent_of_their_mean_size": 10.7}}}]}